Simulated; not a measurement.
{"formula": "CdSnAs2", "space_group": "I-42d", "property": "the elastic constants, and the bulk, shear and Young's moduli", "method": {"name": "small strains, starting from the crystal as relaxed in AM05", "program": "VASP 6.6.1", "run_in": "AM05", "as_run": ["VASP strained the relaxed crystal, in AM05."], "in_general": "The cell is strained slightly along each independent direction, its atoms are relaxed, and the elastic constants are read from the stresses, in the ground state's own method and magnetic order. The moduli are Hill's means for a dense polycrystal at 0 K. They say how a perfect crystal gives at first, and nothing of when it yields or breaks. Our DFT code, VASP or ABINIT gives the forces and stresses, and our own scripts fit the constants to them. Outside our DFT code they also relax the atoms, and they correct VASP's stress for its cutoff."}, "notes": ["VASP strained the relaxed crystal, in AM05."], "structure": {"cell": {"a": 6.121, "c": 12.025}, "sites": [["Cd", "4a", 0, 0, 0], ["Sn", "4b", 0, 0, 0.5], ["As", "8d", 0.2517, 0.25, 0.125]], "relaxed_in": "AM05", "starting_structure": "a calculated one from the Materials Project"}, "values": {"bulk_modulus_in_GPa": 52, "shear_modulus_in_GPa": 25, "Young's_modulus_in_GPa": 65}, "notes_on_the_results": {"notes": ["Elastic constants in GPa (atoms relaxed under strains of about 1%, x along a and y in the plane of a and b): C₁₁ = 74.1, C₁₂ = 41.2, C₁₃ = 41.5, C₃₃ = 72.5, C₄₄ = 33.6, C₆₆ = 33.2.", "A polycrystal, by Hill's mean: bulk modulus 52.1 GPa, shear modulus 24.9 GPa, Young's modulus 64.5 GPa, Poisson's ratio 0.29."]}, "run_times": {"this_calculation": ["The learned potential PET-OMat, finite-difference Hessian to precondition DFT's relaxation, 4 runs (8 atoms): 8 to 9 s each on 4 vCPUs (AMD EPYC), summing to 35 s.", "VASP, AM05 relaxation in a fixed cell for the elastic constants, 4 runs (8 atoms, 11×11×11 k-mesh, 3 steps): 8.7 to 29 min each on 16 vCPUs, summing to 75 min.", "Together these used 20 vCPU-hours."]}}